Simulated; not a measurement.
{"material": "amorphous As₄₂Ge₂₃Te₃₅", "nominal_atomic_percent": {"As": 42.0, "Ge": 23.0, "Te": 35.0}, "how_its_cells_were_made": "A learned potential (a NEP) cooled 6 melts of about 100 atoms (starting temperature 1200 K) at 0.7 K/ps, under 0.3 GPa, and another, PET-MAD, annealed them. VASP, in r²SCAN+rVV10 without spin, then relaxed each glass's atoms and volume at 0 K. The melts were cooled under a load, which was chosen to bring six trial glasses near their measured densities. So fast a quench leaves more disorder than a real glass has, and the composition may really crystallise or unmix.", "cell": "Number 6 of 6. One cell's values scatter about the glass's.", "atoms_in_the_cell": {"As": 42, "Ge": 23, "Te": 35}, "structure": {"method": "A learned potential's quench, last relaxed in r²SCAN+rVV10 by our DFT code.", "cubic_cell_side_angstrom": 14.399, "positions_angstrom": {"As": [[0.09, 10.5, 7.59], [12.73, 13.83, 7.13], [1.02, 6.78, 0.94], [1.44, 4.93, 11.96], [8.1, 12.21, 3.64], [10.86, 13.68, 11.39], [5.34, 9.62, 4.74], [11.72, 4.02, 11.93], [11.91, 11.2, 4.49], [0.13, 5.53, 4.52], [13.52, 5.81, 11.8], [13.3, 1.46, 12.59], [9.96, 8.76, 3.46], [7.23, 11.03, 5.62], [11.54, 6.89, 8.72], [7.4, 4.3, 4.93], [3.9, 2.98, 10.02], [2.27, 3.53, 13.84], [12.67, 13.54, 13.06], [14.09, 8.78, 9.28], [14.09, 1.53, 10.2], [6.85, 3.51, 2.66], [13.75, 12.64, 5.22], [7.53, 1.18, 3.19], [13.81, 2.21, 4.4], [6.96, 9.29, 13.93], [6.79, 0.27, 5.36], [6.44, 5.13, 11.83], [1.34, 11.68, 12.64], [5.08, 3.88, 5.79], [0.27, 9.55, 13.18], [12.14, 3.0, 9.65], [13.94, 12.52, 11.13], [6.91, 9.38, 1.99], [9.58, 11.92, 12.61], [0.9, 4.78, 2.31], [1.78, 8.32, 10.48], [8.17, 7.31, 6.76], [6.85, 6.72, 4.75], [4.43, 6.66, 11.93], [8.12, 7.28, 2.66], [9.06, 10.59, 2.07]], "Ge": [[1.48, 3.27, 10.19], [2.69, 7.93, 2.42], [5.51, 11.37, 13.67], [0.47, 1.92, 0.0], [5.92, 1.92, 7.03], [10.44, 0.34, 6.5], [9.86, 1.88, 3.1], [13.54, 14.36, 3.4], [4.91, 7.94, 13.96], [9.0, 9.33, 5.64], [7.82, 0.8, 10.19], [1.66, 8.95, 6.08], [6.12, 13.91, 11.65], [3.83, 11.45, 4.0], [10.27, 13.02, 4.55], [2.55, 7.48, 8.2], [2.75, 10.59, 10.82], [13.26, 7.84, 1.48], [13.24, 5.2, 9.38], [3.88, 2.3, 12.4], [9.91, 7.83, 12.65], [8.35, 11.42, 10.52], [4.62, 0.24, 4.23]], "Te": [[1.71, 12.06, 8.84], [1.5, 10.33, 3.61], [4.02, 9.89, 7.05], [3.73, 14.15, 12.78], [2.61, 6.42, 4.73], [9.19, 9.28, 9.43], [4.63, 13.1, 2.1], [7.66, 13.23, 13.81], [8.65, 13.27, 8.66], [12.87, 7.47, 4.05], [3.75, 2.69, 3.86], [10.36, 5.83, 6.64], [7.68, 2.92, 8.69], [4.14, 0.75, 8.62], [13.19, 10.35, 0.8], [4.78, 6.33, 1.61], [8.01, 6.11, 13.7], [9.24, 3.73, 1.45], [0.04, 1.36, 6.81], [3.05, 9.72, 0.2], [9.55, 1.46, 12.05], [11.13, 14.14, 2.19], [6.18, 2.97, 13.4], [11.31, 2.6, 5.17], [1.1, 4.85, 8.12], [11.29, 6.59, 0.31], [1.08, 14.3, 1.63], [10.96, 10.49, 6.94], [4.88, 6.18, 8.38], [3.23, 13.19, 5.87], [6.1, 7.82, 10.23], [10.07, 5.79, 10.72], [5.7, 11.39, 10.82], [12.73, 10.13, 11.14], [13.22, 3.6, 1.18]]}}, "density": {"method": "The volume that VASP's r²SCAN+rVV10 gave after the learned potential's quench.", "known_error": "It was about 4% under the measured density in 32 chalcogenide glasses and films.", "g_per_cm3": 5.16}, "thermal_conductivity": {"method": "Calculated by the harmonic theory of Allen and Feldman, in r²SCAN+rVV10 without spin, by our plane-wave PAW DFT code. That relaxed the cell's atoms again at its volume, to 0.003 eV/Å, and found its force constants by perturbation theory, at 300 eV and Γ. They were interpolated to 4×4×4 wavevectors. The long-ranged forces of the Born charges are left out in this cell, where the filled and empty levels at that k-point, which may be a defect's, lie within 0.5 eV, and the levels there are smeared by 0.05 eV. A mode's diffusivity sums its couplings to the others by the heat flux, and we gave that sum's delta function a Gaussian's standard deviation of 0.39 meV, which is four spacings of the lower half of the modes. The modes have Bose–Einstein statistics, and the structure is frozen at every temperature. Anharmonicity, the long free paths of sound waves, any electrons' heat and a film's interfaces are left out.", "known_error": "It usually reads low, and it failed its check on changes. For about 35 chalcogenide glasses and films at room temperature, it gave a median of about 0.75 of the measured value, and 0.6 to 1.15 for eight in ten. Most bulk selenides read about 0.7, as did Ge₂Sb₂Te₅, the best-measured film, while one laboratory's films and two Te-rich glasses mostly read high. It followed the changes among bulk Ge–Ga–Se glasses, but among like tellurides it did worse than assuming none. Other temperatures are unchecked, and many such glasses soften or crystallise below 600 K.", "at_300_k_w_per_m_k": 0.133, "along_x_y_and_z_at_300_k_w_per_m_k": [0.134, 0.137, 0.127], "by_temperature_w_per_m_k": {"100 K": 0.122, "150 K": 0.128, "200 K": 0.131, "250 K": 0.132, "300 K": 0.133, "400 K": 0.133, "500 K": 0.134, "600 K": 0.134}}, "run_times": ["r²SCAN+rVV10 relaxation, perturbation theory and Allen–Feldman sums in our DFT code (100 atoms): 1,023 s on 16 vCPUs (AMD EPYC)."]}